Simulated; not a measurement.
{"step": "CH3CCHCCH2* → CH2CCHCCH2* + H*", "face": "NiSi(111)", "about": "Part of a network of reactions for the thermal atomic layer deposition of NiSi on itself. The slab was cut from the crystal at rev-vdW-DF2's lattice (a = 5.156, b = 3.364, c = 5.600 Å), and is 8.2 Å thick, with its lowest 57% of atoms held and Ni and Si outermost. In rev-vdW-DF2 it had the lowest surface energy, by only 1 to 3%, of 39 endings of 9 low-index faces that aren't polar, each in its smallest cell, at chemical potentials midway between those of the film's equilibria with its two neighbouring solids. In rev-vdW-DF2's tests of this slab with Cl, CO and an adatom, a finer k-mesh than the energies' moved an energy of adsorption by up to 0.01 eV (0.8%), a wider cell (where the site was the same) by 0.009 eV (0.7%), and more held layers by 0.03 eV (2.3%), where the percentages are of those energies' mean size.", "method": "Plane-wave PAW DFT in our DFT code. rev-vdW-DF2 made the structures and vibrations, from starts that learned potentials proposed, and r²SCAN+rVV10, optB88-vdW and RPBE are single points on those structures. optB88-vdW is close kin to rev-vdW-DF2, so their agreement shows little, and RPBE has no dispersion, so it binds large fragments too weakly. A star marks what is adsorbed. Each fragment is alone in its cell on a clean face, where a film that grows is crowded and rough. Energies are electronic, with no zero-point energy unless they say so. The slab is Ni42Si48, with its lowest 51 atoms held, in a cell of 1.16 nm² by 25 Å, with a dipole correction. Its k-mesh is 2×2 shifted for structures and 3×3 shifted for energies, which are extrapolated from a Gaussian smearing of 0.2 eV. Each energy had a search for lower electronic states. rev-vdW-DF2's also tested for a magnet, and the other methods have spin only where it found one. Wavenumbers are with the slab held still, so by the reduced mass the stretch of a bond to one of its atoms is too low, by up to about half where that atom is much the lighter. Reactants and products are each at their lowest found, and apart, from runs that aren't among those timed here. Atoms count as bonded within 1.22 times the sum of their covalent radii plus 0.1 Å, and hollows of different stacking aren't told apart.", "search": "The learned potential PET-MAD began 18 scans and 40 guesses with the bonds half made, and refined the lowest, which it also tried at 24 other places. Another learned potential climbed from 32 copies of the lowest tops. DFT tried 4 of the lowest paths, and a lower one may exist. Moves between sites and conformers are taken to be faster than the step. One calculator jumped between all these structures, which is the likely cause of any warning on its trajectory's energy.", "known_errors": ["Against 15 barriers of small molecules on Ru, Rh, Ir and NiAl, derived from measurements (three are those of functionals that match molecular beams, one of them RPBE), the mean absolute error was 0.41 eV (46% of the mean size) in rev-vdW-DF2, 0.50 (55%) in r²SCAN+rVV10, 0.35 (39%) in optB88-vdW and 0.16 (18%) in RPBE. On average rev-vdW-DF2 put the 7 from the gas 0.56 eV (77%) too low, the 5 splittings on the surface 0.29 eV (31%) too low and the 3 recombinations 0.28 eV (22%) too high. In rev-vdW-DF2, 29 differences between them of over 0.2 eV (0.87 on average) were 58% off, and 86% had the right sign. So rev-vdW-DF2 missed our pass mark (0.2 eV and 25%, with differences under 50% off and 85% right in sign). RPBE met it. Trends between faces are barely tested. No measured case had a halogen, a precursor or a large ligand, or was on Mo or a silicide.", "A random 162 steps were searched again on PET-MAD alone, about three times as hard and from another seed. In rev-vdW-DF2 its top was over 0.1 eV lower (about 14% of a typical barrier) in 24, and that much higher in 11. Only 10 of the lower ones were converged saddles that lead to the products, and those were at most 0.5 eV lower.", "As a test of the program alone, VASP made r²SCAN+rVV10 single points on the same structures for 1099 steps of smaller fragments without spin. Its barriers differed from our DFT code's by a mean 0.004 eV (0.6% of their mean size), and by at most 0.03."], "outcome": "The top is a saddle that was converged on DFT's forces, with a negative curvature along its mode. DFT relaxations from its two sides gave the structures before and after it. Those could stop at 0.05 eV/Å, so either may be a shelf and no true minimum.", "top_above_the_reactants_eV": {"rev-vdW-DF2": 1.06, "r²SCAN+rVV10": 1.08, "optB88-vdW": 1.07, "RPBE": 1.22, "range": "0.16 eV, 14% of their mean size (0.02 eV without RPBE)"}, "reaction_energy_eV": {"rev-vdW-DF2": -0.06, "r²SCAN+rVV10": -0.21, "optB88-vdW": -0.03, "RPBE": 0.04, "range": "0.25 eV, of values near zero (0.18 eV without RPBE)", "signs": "differ, but only by RPBE's"}, "rates": {"about": "By transition-state theory, at kT/h over the highest in free energy of the top and the two sides, with no tunnelling, diffusion or count of equivalent paths. Where two fragments meet, a constant is per site, and is to be multiplied by both coverages. The adsorbate's atoms vibrate harmonically on a rigid slab, with imaginary modes and those under 50 cm⁻¹ raised to that, which understates the entropy of what is loosely bound.", "°C": [200, 300, 400], "forward": {"rev-vdW-DF2_zero_point_change_to_the_top_eV": -0.16, "rev-vdW-DF2_prefactor_over_the_top_at_300_°C_per_s": "3.0e+12", "log10_rate_constant_per_s": {"rev-vdW-DF2": [2.8, 4.5, 5.7], "r²SCAN+rVV10": [2.5, 4.3, 5.6], "optB88-vdW": [2.7, 4.4, 5.7], "RPBE": [1.1, 3.2, 4.6], "range": [1.7, 1.3, 1.1], "range_without_RPBE": [0.3, 0.2, 0.1]}}, "backward": {"rev-vdW-DF2_zero_point_change_to_the_top_eV": -0.04, "rev-vdW-DF2_prefactor_over_the_top_at_300_°C_per_s": "1.0e+13", "log10_rate_constant_per_s": {"rev-vdW-DF2": [1.4, 3.4, 4.9], "r²SCAN+rVV10": [-0.4, 2.0, 3.6], "optB88-vdW": [1.6, 3.6, 5.0], "RPBE": [0.8, 2.9, 4.5], "range": [2.0, 1.6, 1.4], "range_without_RPBE": [2.0, 1.6, 1.4]}}}, "in_rev-vdW-DF2": {"apart": {"CH3CCHCCH2*": "C to 1 Si; C to 1 Ni and 1 Si (×2); C to 1 Ni", "CH2CCHCCH2*": "C to 1 Si (×2); C to 1 Ni and 1 Si; C to 2 Si", "H*": "H to 1 Si"}, "along_the_path": {"before": {"eV_against_the_top_on_the_structures_mesh": -1.08, "parting_C8–H9_Å": 1.1, "bonded": "C to 1 Si; C to 1 Ni and 1 Si (×2); C to 1 Ni"}, "top": {"eV_against_the_top_on_the_structures_mesh": 0.0, "parting_C8–H9_Å": 1.62, "bonded": "C to 1 Si (×2); C to 1 Ni and 1 Si; C to 1 Ni; H to 1 Si"}, "after": {"eV_against_the_top_on_the_structures_mesh": -0.33, "parting_C8–H9_Å": 2.86, "bonded": "C to 1 Si (×2); C to 1 Ni and 1 Si; C to 1 Ni; H to 1 Si"}}, "at_the_top": {"bonds_to_the_slab_Å": {"C1–Si(s)": [1.97], "C4–Si(s)": [1.89], "C4–Ni(s)": [2.17], "C5–Ni(s)": [2.14], "C7–Si(s)": [1.89], "H9–Si(s)": [1.64]}, "own_bonds_Å": {"C1–C4": 1.53, "C4–C5": 1.42, "C5–C7": 1.44, "C7–C8": 1.4}, "bader_charge_e": -2.44, "bader_charges_e": {"C1": -0.6, "C4": -0.76, "C5": -0.1, "C7": -0.7, "C8": -0.06}, "work_function_eV": {"clean": 4.92, "with_it": 4.38}, "d_band_centre_of_the_bonded_atoms_when_clean_eV": -2.02, "largest_move_of_a_slab_atom_Å": 0.42, "wavenumbers_cm-1": "920i 173 197 232 285 303 383 421 477 505 552 559 604 673 862 909 943 970 981 1071 1092 1189 1219 1260 1350 1366 1404 1469 2889 2935 2974 3002 3090", "structure_Å": "C1 0.00 0.00 1.49; H2 0.59 0.67 2.15; H3 -0.28 -0.87 2.11; C4 -1.24 0.76 1.02; C5 -2.45 0.67 1.76; H6 -2.48 -0.02 2.62; C7 -3.63 1.49 1.57; C8 -4.80 1.19 2.28; H9 -5.53 0.09 1.34; H10 -5.66 1.86 2.24; H11 -4.73 0.55 3.17; Si(s) 1.22 -0.55 0.06; Si(s) -1.11 2.01 -0.39; Ni(s) -2.85 0.00 -0.23; Si(s) -3.66 2.44 -0.06; Si(s) -5.22 -0.47 -0.18"}}, "run_times": ["a search for a fragment's poses with the learned potential PET-MAD (101 atoms): 927 s on 16 vCPUs (AMD EPYC).", "a search for a step's saddles with the learned potential PET-MAD (101 atoms): 1,521 s on 16 vCPUs (AMD EPYC).", "rev-vdW-DF2 search for a saddle and its ends in our DFT code, with the learned potential PET-MAD choosing the steps, 2 runs (101 atoms): 481 to 1,472 s each on 16 vCPUs (AMD EPYC).", "rev-vdW-DF2 relaxation of a slab in our DFT code (90 atoms): 40 s on 16 vCPUs (AMD EPYC).", "rev-vdW-DF2 single point on a slab in our DFT code, with a search for lower electronic states, 3 runs (90 to 101 atoms): 27 to 372 s each on 16 vCPUs (AMD EPYC).", "r²SCAN+rVV10 single point on a slab in our DFT code, with a search for lower electronic states, 2 runs (90 to 101 atoms): 126 to 195 s each on 16 vCPUs (AMD EPYC).", "optB88-vdW single point on a slab in our DFT code, with a search for lower electronic states, 2 runs (90 to 101 atoms): 44 to 52 s each on 16 vCPUs (AMD EPYC).", "RPBE single point on a slab in our DFT code, with a search for lower electronic states, 2 runs (90 to 101 atoms): 29 to 55 s each on 16 vCPUs (AMD EPYC).", "searches for saddles and their ends with a learned potential, and not DFT (101 atoms): 24 s on one shared H100.", "rev-vdW-DF2 force constants of an adsorbate by finite differences in our DFT code, 2 runs (101 atoms): 452 to 718 s each on 16 vCPUs (AMD EPYC)."]}